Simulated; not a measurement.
{"formula": "Sr(NO3)2", "space_group": "Pa-3", "property": "relaxed structure and ground state", "method": {"name": "vdW-DF-cx", "program": "VASP 6.6.1", "in_general": "The crystal is relaxed with density functional theory in VASP, a plane-wave PAW code, using vdW-DF-cx, a nonlocal van der Waals functional, with spin. DFT starts from a learned potential's guess (PET-MAD or PET-OMat) where that lies near the starting structure, and from the starting structure too where the guess goes far. A few collinear magnetic orders are tried wherever a moment survives, and the relaxation keeps the starting symmetry unless such an order lowers it. All this is at 0 K, for perfectly ordered crystals, without zero-point energy, spin–orbit coupling or a Hubbard U. VASP gives the energies, forces and stresses, and our own optimiser moves the atoms and the cell, with the stress corrected for the finite cutoff."}, "values": {"volume_Å3_per_atom": 13.03, "density_g_per_cm3": 3.0, "formation_energy_eV_per_atom": -1.22, "band_gap_eV": 3.81, "least_direct_gap_eV": 3.81, "magnetic_order": "none"}, "structure": {"cell": {"a": 7.77}, "sites": [["Sr", "4a", 0, 0, 0], ["N", "8c", 0.3434, 0.3434, 0.3434], ["O", "24d", 0.0243, 0.728, 0.7819]], "relaxed_in": "vdW-DF-cx", "starting_structure": "a measured one from the Crystallography Open Database", "before_relaxation": {"space_group": "Pa-3", "cell": {"a": 7.781}, "sites": [["Sr", "4a", 0, 0, 0], ["N", "8c", 0.3451, 0.3451, 0.3451], ["O", "24d", 0.0246, 0.7262, 0.785]]}}, "measured": ["Measured at an unlisted temperature: a = 7.781 Å (Nowotny and Heger, Acta Crystallographica C, 1983; COD 9011344). The relaxed volume is 0.4% smaller. In the measured cell, the relaxed fractional coordinates put every atom within 0.03 Å of its measured place."], "notes_on_the_results": {"notes": ["Relaxed Sr(NO₃)₂: space group Pa-3, 36 atoms in the primitive cell, 13.03 Å³ per atom, 3.00 g/cm³", "Neighbours: Sr has 12 O (6 at 2.72 and 6 at 2.82 Å) [distorted SrO₁₂ cuboctahedron]. N has 3 O at 1.26 Å. O has 1 N at 1.26 Å and 2 Sr at 2.72 and 2.82 Å.", "Formation energy: −1.220 eV per atom, from fcc Sr (space group Fm-3m), N₂ molecules and O₂ molecules.", "Magnetism: no moments survive from a start with parallel spins.", "Band gap (vdW-DF-cx): 3.81 eV, direct, at Γ."]}, "run_times": {"this_calculation": ["The learned potential PET-MAD, first guess at the structure, which DFT may not use (36 atoms): 12 s on 4 vCPUs (Intel Xeon).", "VASP, vdW-DF-cx single point, 2 runs (36 atoms): 2.0 min (3×3×3 k-mesh, spin-polarised, light settings) and 2.8 min (54 k-points) on 32 vCPUs (AMD EPYC).", "The learned potential PET-OMat, finite-difference Hessian to precondition DFT's relaxation (36 atoms): 13 s on 4 vCPUs (AMD EPYC).", "VASP, vdW-DF-cx relaxation (36 atoms, 3×3×3 k-mesh, 4 steps): 4.1 min on 32 vCPUs (Intel Xeon).", "VASP, vdW-DF-cx single point with band energies (36 atoms, 3×3×3 k-mesh, bands at 24 k-points): 3.2 min on 32 vCPUs (AMD EPYC).", "Together these used 6.5 vCPU-hours."]}}